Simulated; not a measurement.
{"formula": "CaCrRuP2", "space_group": "I-4m2", "property": "Mössbauer parameters", "of": {"nucleus": "99Ru"}, "method": {"name": "r²SCAN", "program": "dft", "known_error": "In our tests its isomer shifts missed 11 measured ones by 0.06 mm/s on average, of a range of 1.9."}, "notes": ["The parameters are for atoms at rest. Velocities are for the γ ray of 89.4 keV. The coupling is eQVzz, for the excited level's tabulated quadrupole moment Q of +231 mb (Stone, IAEA, INDC(NDS)-0833, 2021).", "The hyperfine field rests on the calculated magnetic order, leaves out its orbital and dipolar parts, which can be as large, and isn't given as a value. In our tests on two oxides, with parallel spins, it was 0.9 and 2.9 times the measured one.", "The isomer shift is against Ru metal, from the density at the nucleus by a straight line that is fitted to the measured shifts of 11 sites. Four of those are complex ions, which we calculated in salts of our own choice. We haven't compared this nucleus's calculated couplings with measured ones.", "The gradients are those of the magnetic state, whose order, uneven filling of the orbitals or slight distortion can give a site a gradient or an asymmetry that the structure's symmetry forbids.", "The remaining notes are on the crystal's structure and ground state.", "r²SCAN puts the magnetic metals Cr, Fe and Co too low in energy beside many of their compounds, so one that has been made can seem unstable, most of all where that element is among its competing phases.", "r²SCAN can give a metal moments that are too large, or that the real one lacks, and can choose the wrong order."], "structure": {"cell": {"a": 3.989, "c": 10.044}, "sites": [["Ca", "2a", 0, 0, 0], ["Cr", "2c", 0, 0.5, 0.25], ["Ru", "2d", 0, 0.5, 0.75], ["P", "4e", 0, 0, 0.3736]], "relaxed_in": "r²SCAN", "starting_structure": "a calculated one from the Alexandria database"}, "values": {"sites": {"Ru": {"isomer_shift_mm_per_s": -0.4, "quadrupole_coupling_mm_per_s": 0.25, "Vzz_1e21_V_per_m2": 3.19, "asymmetry": 0, "Vzz_axis": "along c", "contact_hyperfine_field_T": null}}}, "ground_state": {"method": "r²SCAN", "program": "dft", "energy_above_hull_meV_per_atom": 9, "magnetic_order": "ferromagnetic"}, "notes_on_the_results": {"notes": ["At Ru the calculation gives a contact hyperfine field of −11.2 T, counted as positive along the crystal's net spin moment.", "By Löwdin's projections, Ru's d orbitals hold 7.54 electrons, and dxy + dx²−y² − (dxz + dyz)/2 − dz² is −0.13, with z along the axis of Vzz. These counts move charge from anions to cations, so they compare only between sites with like neighbours, and to about 0.03 electron. A positive imbalance makes Vzz more positive, but uneven p orbitals, which aren't counted, often outweigh it."]}, "run_times": {"this_property": ["r²SCAN single point with electric field gradients (5 atoms, 5,400 k-points, spin-polarised): 48 s on 16 vCPUs (AMD EPYC).", "r²SCAN single point with electric field gradients (5 atoms, 2,304 k-points, spin-polarised): 56 s on 4 vCPUs (AMD EPYC).", "r²SCAN single point (5 atoms, 1,568 k-points, spin-polarised): 80 s on 4 vCPUs (AMD EPYC).", "Together these used 22 vCPU-minutes."]}}